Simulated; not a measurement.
{"formula": "Ba3CoSn2O9", "space_group": "P-3m1", "property": "magnetic ordering temperature, exchange couplings and magnons", "method": {"name": "r²SCAN linear response, with a classical Monte Carlo", "program": "The DFT code and UppASD 6.0.2", "known_error": "On insulators it came within a fifth of the measured ordering temperature for 10 of 16 in our first test, but within a quarter for only 3 of 11 in a second, where it gave 0.5 to 5 times the measured one."}, "notes": ["These values belong to the calculated collinear order, which may well not be the real one, and another order would have others.", "The spins are turned slightly, with all the electrons free to relax, and the energy is mapped on E = −Σ J e·e over pairs of unit vectors, so a positive J favours parallel spins.", "The response is on a k-mesh of 80 points, with 312 empty bands and a smearing of 0.05 eV.", "The response leaves out the U with which the crystal was relaxed.", "The model leaves out anisotropy, which can hold a collinear order against a small gain.", "The Curie–Weiss temperature is much rougher than an ordering temperature, and can have the wrong sign where couplings compete.", "A coupling's neighbours are the number of such pairs that an atom of its first site has, on average.", "With the same couplings, quantum spins S would have mean-field and Curie–Weiss temperatures (S + 1)/S times as large as these classical ones.", "An element's sites are numbered as they come in the structure.", "The values leave out spin–orbit coupling.", "The remaining notes are on the crystal's structure and ground state.", "In our tests on oxides, the gap in r²SCAN with a U missed measured ones by 0.5 eV on average, and was about as often too wide as too narrow.", "r²SCAN+U can choose the wrong magnetic order, or give one to a crystal that really has none."], "caution": "Some of these results are doubtful; see the notes after them.", "values": {"neel_temperature_K": null, "mean_field_temperature_K": null, "curie_weiss_temperature_K": -261, "model_keeps_the_order": false, "magnon_bandwidth_meV": null, "mean_spins_with_what_they_induce_μB": {"Co": 4.89}, "chief_couplings": [{"pair": "Co–Co", "distance_Å": 5.77, "neighbours": 6, "spins": "67% opposed", "J_meV": -10.8}, {"pair": "Co–Co", "distance_Å": 7.07, "neighbours": 2, "spins": "parallel", "J_meV": -0.6}, {"pair": "Co–Co", "distance_Å": 9.12, "neighbours": 8, "spins": "half opposed", "J_meV": -0.3}, {"pair": "Co–Co", "distance_Å": 9.12, "neighbours": 4, "spins": "opposed", "J_meV": -0.17}]}, "structure": {"cell": {"a": 5.767, "c": 7.069}, "sites": [["Ba", "1a", 0, 0, 0], ["Ba", "2d", "1/3", "2/3", 0.3385], ["Co", "1b", 0, 0, 0.5], ["Sn", "2d", "1/3", "2/3", 0.8301], ["O", "3e", 0.5, 0, 0], ["O", "6i", 0.1628, 0.8372, 0.6615]], "relaxed_in": "r²SCAN+U (U = 2.3 eV on Co)", "starting_structure": "a calculated one from the Alexandria database"}, "ground_state": {"method": "r²SCAN+U", "program": "dft", "energy_above_hull_meV_per_atom": 93, "magnetic_order": "antiferromagnetic", "kind_of_order_is_decided_in_this_method": false}, "notes_on_the_results": {"notes": ["In this calculation it is an insulator, with a gap of 0.39 eV. That is judged on a k-mesh, between whose points so narrow a gap may close. The moment on O2 (0.21 μB) counts as induced, and not as a spin.", "All of one atom's couplings add up to: Co +21.2 meV. In such a sum each counts as positive where it favours this order. The model fades them out between 7 and 14 Å, and each sum is of the faded ones, though the chief couplings are given whole. In the model, parallel spins lie 44 meV per spin above this order, with the structure held.", "Cooled in UppASD, the model ends in a spiral or canted state, 5.9 meV per spin below this order. That gain is 35.5% of the cooled state's energy. In that state the Co–Co pairs at 5.77 Å that are parallel in this order have a mean cosine of −0.50, and the Co–Co pairs at 5.77 Å that are opposed in this order have a mean cosine of −0.50.", "In a classical Monte Carlo (UppASD) the cooled state orders at 40 K, against 128 K in mean field. Since that state isn't the collinear order that was calculated, neither of its temperatures is given as a value. Couplings from small turns may not hold so far from the calculated order, so they suggest only that turning some spins would lower it. In one direction its order has next to no stiffness, since its layers or chains are hardly coupled or since couplings cancel, and a lone layer or chain of such spins never quite orders. So the Monte Carlo's figure is only an estimate: the temperature at which the order spreads across the finite sample that was simulated, or across one of its layers. Whether and where the real crystal orders would depend on its anisotropy and on quantum fluctuations, which are left out.", "The remaining notes are on the crystal's structure and ground state.", "A non-collinear magnetic order, of which none was calculated, is likely to be lower."]}, "run_times": {"this_property": ["r²SCAN single point (30 atoms, 36 k-points, spin-polarised, light settings): 26 s on 16 vCPUs (Intel Xeon).", "r²SCAN single point with exchange couplings (30 atoms, 80 k-points, spin-polarised): 13 min on 16 vCPUs (Intel Xeon).", "UppASD, classical Heisenberg Monte Carlo temperature scan with the model's ground state (2 spins and 56 couplings per cell, supercells of some thousands of spins): 51 s on 16 vCPUs (AMD EPYC).", "Together these used 3.7 vCPU-hours."]}}